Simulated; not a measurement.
{"formula": "Tb6IrBr10", "space_group": "P-1", "property": "band gap and magnetic moments under pressure", "method": {"name": "r²SCAN+rVV10, from cells of slightly less and more volume with the shape and atoms relaxed, at 0 K", "program": "our DFT code", "known_error": "In our tests of r²SCAN on nine mostly stiff crystals without moments, the gap's dE/d ln V was on average 1.0 eV from the measured one and its dE/dP 7 meV per GPa, though a soft crystal's error per GPa can be many times that, and those tests say nothing of a magnet's slopes; none of those tests used our PAW files with 4f in the core."}, "notes": ["With 4f held in the core, the band edges are those of the other electrons, and the real crystal may have a 4f level between them.", "The slopes leave out spin–orbit coupling, which can change them.", "The remaining notes are on the crystal's structure and ground state.", "Tb is calculated as trivalent, with its 4f electrons held in the core, so their moment and levels are left out. Its PAW file is pslibrary's, regenerated with an added f projector that was set by agreement with VASP.", "The ground state's values with spin–orbit coupling are our DFT code's without it, plus the changes that VASP finds in r²SCAN, since our DFT code can't add it with our PAW files that hold 4f electrons in the core.", "r²SCAN+rVV10 can choose the wrong magnetic order, or give one to a crystal that really has none."], "caution": "Some of these results are doubtful; see the notes after them.", "values": {"gap_slope_with_pressure_meV_per_GPa": -51.4, "gap_slope_with_log_volume_eV": 1.11, "least_direct_gap_slope_with_log_volume_eV": 0.76, "log_moment_slope_with_log_volume": 0.25, "hydrostatic_bulk_modulus_GPa": 21.6}, "structure": {"cell": {"a": 7.26, "b": 9.02, "c": 9.124, "alpha": 108.94, "beta": 97.29, "gamma": 106.22}, "sites": [["Tb", "2i", 0.0259, 0.7, 0.9069], ["Tb", "2i", 0.1251, 0.0439, 0.7456], ["Tb", "2i", 0.3753, 0.144, 0.1849], ["Ir", "1a", 0, 0, 0], ["Br", "2i", 0.0902, 0.3714, 0.8217], ["Br", "2i", 0.1968, 0.7292, 0.6386], ["Br", "2i", 0.2676, 0.088, 0.4637], ["Br", "2i", 0.3681, 0.4695, 0.2784], ["Br", "2i", 0.4483, 0.8172, 0.0871]], "relaxed_in": "r²SCAN+rVV10", "starting_structure": "a calculated one from the Materials Project"}, "ground_state": {"method": "r²SCAN+rVV10", "program": "our DFT code", "energy_above_hull_meV_per_atom": 0, "band_gap_eV": 0.09, "band_gap_with_spin_orbit_eV": 0.1, "magnetic_order_without_4f_moments": "ferromagnetic", "kind_of_order_is_decided_in_this_method": false}, "notes_on_the_results": {"notes": ["With 1% less and more volume (steps of 0.01 in ln V), and the shape and atoms relaxed, in the same magnetic order, the pressure changes by +0.22 and −0.21 GPa, which is a bulk modulus of 21.6 GPa. Each 1% of volume changes a by 0.29%, b by 0.22% and c by 0.31%, and the angles too.", "The r²SCAN+rVV10 gap changes by −11 meV when squeezed and by +11 meV when stretched, so dE/d ln V is 1.11 eV and dE/dP is −51.4 meV per GPa.", "The least direct gap changes by −8 meV when squeezed and by +8 meV when stretched, so its dE/d ln V is 0.76 eV and its dE/dP is −35.3 meV per GPa.", "The integral of the spin density's size, which is 0.07 μB per atom, changes by −0.26% when squeezed and by +0.24% when stretched, so d ln m/d ln V is 0.25. The net moment doesn't change.", "A slope of under 1 eV in the volume is within the method's error, so even its sign is unsure.", "The remaining notes are on the crystal's structure and ground state.", "The magnetic order is undecided, since a rougher run with opposed spins, which are slight within the atomic spheres, ended near or below parallel spins and wasn't followed up.", "The ground state's band edges weren't searched for again with spin–orbit coupling, so its gap with that may be too wide.", "In r²SCAN+rVV10, a gap as narrow as this crystal's is often half the real one, or less."]}, "run_times": {"this_property": ["Our DFT code, r²SCAN+rVV10 relaxation in a fixed cell, 11 runs (17 atoms, 80 k-points, spin-polarised): from 64 s (3 steps) to 2.2 min (5 steps) on 16 vCPUs (AMD EPYC), summing to 18 min.", "Our DFT code, r²SCAN+rVV10 single point with band energies, 3 runs (17 atoms, 80 k-points, spin-polarised): from 57 s to 68 s (both of those: bands at 160 k-points) on 16 vCPUs (AMD EPYC), summing to 3.0 min.", "Together these used 5.6 vCPU-hours."]}}